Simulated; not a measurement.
{"formula": "AgTiF5", "space_group": "C2/c", "property": "refractive index and optical absorption", "method": {"name": "r²SCAN by independent particles, moved to HSE06's gap, without excitons, local fields, phonons or spin–orbit coupling", "program": "dft", "known_error": "In our tests on 54 crystals with direct gaps over 1.2 eV, it missed the refractive index measured below the gap by 3% on average, while Abbe numbers were about a quarter too high, and absorption near the edge was often only half the measured."}, "notes": ["The onsets share the error of HSE06's gap. In our tests on nine compounds of Cu with an early transition metal, HSE06 was usually too wide, by 0.3 eV on average, and in two such oxides of Ag it was within 0.25.", "Coordinates of k are in the reciprocal axes of the conventional cell.", "The remaining notes are on the crystal's structure and ground state.", "r²SCAN puts Cu's and Ag's filled d levels too high, so such a compound's gap is typically 1 to 2 eV too narrow, and can close."], "caution": "Some of these results are doubtful; see the notes after them.", "values": {"refractive_index_at_long_wavelengths": 1.67, "electronic_permittivity": 2.78, "refractive_index_at_589_nm": 1.72, "refractive_index_at_589_nm_by_polarisation": {"along c": 1.6, "along b": 1.76, "perpendicular to the bc plane": 1.79}, "birefringence_at_long_wavelengths": 0.156, "birefringence_at_589_nm": 0.197, "abbe_number": 15, "onset_of_direct_absorption_at_1_per_μm_eV": 3.52, "onset_above_band_gap_eV": 0.11, "onset_of_direct_absorption_at_10_per_μm_eV": 3.63, "direct_absorption_at_589_nm_per_μm": 0, "efficiency_of_an_ideal_solar_cell_0.5_μm_thick_by_direct_absorption_percent": 1.2}, "structure": {"cell": {"a": 7.769, "b": 8.137, "c": 7.632, "beta": 118.66}, "sites": [["Ag", "4a", 0, 0, 0], ["Ti", "4b", 0, 0.5, 0], ["F", "4e", 0, 0.448, 0.25], ["F", "8f", 0.0355, 0.2823, 0.9668], ["F", "8f", 0.2299, 0.0298, 0.362]], "relaxed_in": "r²SCAN", "starting_structure": "a guess, made by putting other elements into another crystal's structure, and relaxing or resizing it with learned potentials"}, "ground_state": {"method": "r²SCAN", "program": "dft", "energy_above_hull_meV_per_atom": 3, "magnetic_order": "none"}, "notes_on_the_results": {"notes": ["Every transition is moved up by 1.49 eV, which makes the least direct gap 3.41 eV, as in HSE06. That is also its band gap.", "The transition across r²SCAN's least direct gap, at the zone-boundary point k = (0.5, 0.5, 0), is forbidden or nearly so: its Kane energy 2|p|²/m is under 0.01 eV. No transition at that point up to 3.0 eV higher has a mean Kane energy of 1 eV.", "Some polarisation reaches 1 per μm at 3.49 eV, and at 3.59 eV all of them do, a spread of 0.10 eV. The first polarisation lies at 7° from c and the last along b, 90° apart.", "Up to 10 eV, the mean ε₂, smoothed by 0.1 eV, has peaks of 2.1 at 3.8 eV, 1.1 at 5.1 eV, 4.3 at 7.7 eV and 1.2 at 8.7 eV.", "Spin–orbit coupling, which is left out, narrows the band gap by 0.05 eV, and may move the onsets by as much."]}, "run_times": {"this_property": ["HSE06 single point with band energies (14 atoms, 45 k-points, bands at 5 k-points): 25 s on 16 vCPUs (AMD EPYC).", "r²SCAN single point with independent-particle optics, 2 runs (14 atoms, 100 k-points): 21 s (1 k-point for the optics, 31 empty bands) and 8.2 min (55 empty bands, k·p interpolation between the k-points) on 4 vCPUs (AMD EPYC).", "Together these used 41 vCPU-minutes."]}}